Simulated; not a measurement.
{"formula": "TaNiRhPt", "space_group": "I-4m2", "property": "plasma frequency and Fermi velocity", "method": {"name": "r²SCAN", "program": "The DFT code and BoltzTraP2 26.3.1", "known_error": "In our tests on 28 metals, its plasma frequencies missed the measured ones by 13% in the median and were mostly too high, most of all in the magnets Fe and FeSn, at 1.7 and 2.6 times the measured."}, "notes": ["BoltzTraP2 interpolated the bands from 851 irreducible k-points. The sums over the Fermi surface are at 300 K, without spin–orbit coupling. The plasma frequency is Drude's, unscreened. All electrons are taken to have one mean free path λ, which isn't calculated. Correlations that make electrons heavier are left out."], "values": {"plasma_frequency_eV": 4.52, "rms_fermi_velocity_1e5_m_per_s": 3.95, "resistivity_times_mean_free_path_1e-16_ohm_m2": 11.2, "lowest_plasma_frequency_eV": 4.29, "highest_plasma_frequency_eV": 4.96, "resistivity_times_mean_free_path_along_best_axis_1e-16_ohm_m2": 9.08, "resistivity_times_mean_free_path_along_worst_axis_1e-16_ohm_m2": 12.6}, "structure": {"cell": {"a": 3.865, "c": 7.581}, "sites": [["Ta", "2a", 0, 0, 0], ["Ni", "2b", 0, 0, 0.5], ["Rh", "2c", 0, 0.5, 0.25], ["Pt", "2d", 0, 0.5, 0.75]], "relaxed_in": "r²SCAN", "starting_structure": "a calculated one from the Alexandria database"}, "ground_state": {"method": "r²SCAN", "program": "dft", "energy_above_hull_meV_per_atom": 31, "magnetic_order": "none"}, "notes_on_the_results": {"notes": ["The plasma frequency is 4.29 eV in the ab plane and 4.96 along c, with a root mean square of 4.52. On their own k-mesh, these sums have 0.71 states per eV and atom at the Fermi level.", "The resistivity times λ is 12.6 × 10⁻¹⁶ Ω m² in the ab plane and 9.08 along c, with a harmonic mean of 11.2."]}, "run_times": {"this_property": ["r²SCAN single point with band energies, 5 runs (4 atoms, 800 k-points): from 12 s (bands at 163 k-points) to 38 s (bands at 851 k-points) on 4 vCPUs (AMD EPYC), summing to 1.7 min.", "BoltzTraP2, band interpolation and Boltzmann transport, 3 runs (4 atoms, 4 bands): from 10 s (163 irreducible k-points) to 14 s (851 irreducible k-points) on 4 vCPUs (AMD EPYC), summing to 35 s.", "Together these used 9.1 vCPU-minutes."]}}